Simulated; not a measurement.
{"formula": "C8H2Ni2O6", "space_group": "R-3", "property": "magnetic ordering temperature, exchange couplings and magnons", "method": {"name": "r²SCAN+rVV10 fit to collinear orders' energies, with a classical Monte Carlo", "program": "The DFT code and UppASD 6.0.2", "known_error": "On insulators in our tests, it came within a quarter of the measured ordering temperature for 8 of 17, and was mostly too high."}, "notes": ["The couplings are from the energies of collinear orders, with the relaxed crystal held. 10 runs were made, in cells of up to 108 atoms. The k-meshes have 4 to 8 points.", "The Curie–Weiss temperature is much rougher than an ordering temperature, and can have the wrong sign where couplings compete.", "With the same couplings, quantum spins S would have mean-field and Curie–Weiss temperatures (S + 1)/S times as large as these classical ones.", "For Cr, Mn, Fe and Ni, r²SCAN's couplings are about 1.2 to 2.2 times too strong (judging by Alaei et al., arXiv:2504.15764). Classical spins order too low, which partly hides that in the temperature.", "The remaining notes are on the crystal's structure and ground state.", "Without a U, the gap in r²SCAN+rVV10 of a compound with moments on an open d shell can be several times too narrow.", "r²SCAN+rVV10 can choose the wrong magnetic order, or give one to a crystal that really has none."], "caution": "Some of these results are doubtful; see the notes after them.", "values": {"neel_temperature_K": null}, "structure": {"cell": {"a": 25.663, "c": 6.705}, "sites": [["Ni", "18f", 0.0183, 0.3052, 0.1863], ["H", "18f", 0.0306, 0.526, 0.1504], ["C", "18f", 0.0044, 0.4584, 0.3753], ["C", "18f", 0.0118, 0.4188, 0.2325], ["C", "18f", 0.0133, 0.5574, 0.422], ["C", "18f", 0.017, 0.5146, 0.3043], ["O", "18f", -0.0002, 0.3665, 0.2935], ["O", "18f", 0.0275, 0.6102, 0.3366], ["O", "18f", 0.0292, 0.4357, 0.0572]], "relaxed_in": "r²SCAN+rVV10", "starting_structure": "a measured one from the Crystallography Open Database"}, "ground_state": {"method": "r²SCAN+rVV10", "program": "dft", "energy_above_hull_meV_per_atom": 270, "magnetic_order": "antiferromagnetic"}, "notes_on_the_results": {"notes": ["The fit is too poor for any of the figures below to be given as a value. Such a misfit comes from couplings of more than two spins, from orbitals that are filled differently in different orders, or from longer couplings than could be fitted.", "They are fitted to E = −Σ J e·e over pairs of unit vectors, so a positive J favours parallel spins. There are 4 couplings, out to 7.3 Å, which take in those of longer bonds. Of the couplings, 3 are too small to tell from none, and taken as none. The fit misses the energies by 1.1 meV per spin, where those energies span 10 meV per spin. The spins are Ni 2.0 μB, by the orders' net moments.", "The chief couplings in meV, each with the first atom's number of such neighbours: Ni–Ni +4.21 (2 at 2.87 Å).", "All of one atom's couplings add up to: Ni +8.42 meV.", "In the model this order is stable against every small turn, so no spiral, canting or other order lies lower.", "In a classical Monte Carlo (UppASD) it orders at 0.80 K, against 33 K in mean field. Its couplings of over a twentieth of the strongest join the spins only into chains. The Monte Carlo's figure then rests on what little holds the order together, and on the shape of the sample that was simulated, so it isn't given as a value. Whether and where the real crystal orders would also depend on quantum fluctuations and on the anisotropy, which is left out. The Curie–Weiss temperature is +33 K for these classical spins.", "Magnons, by UppASD's linear spin-wave theory without anisotropy: their band is 17 meV wide, and a softer mode lies below the long waves, so no speed is given for them."]}, "run_times": {"this_property": ["r²SCAN+rVV10 single point, 10 runs (spin-polarised): from 24 s (54 atoms, 8 k-points) to 1.7 min (108 atoms, 8 k-points) on 16 vCPUs, summing to 8.3 min.", "UppASD, classical Heisenberg Monte Carlo temperature scan with the model's ground state and spin waves (6 spins and 6 couplings per cell, supercells of some thousands of spins): 35 s on 16 vCPUs (AMD EPYC).", "Together these used 2.4 vCPU-hours."]}}